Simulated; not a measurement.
{"material": "amorphous Hf₆₉Al₂₆Si₅ oxynitride with 30% N", "family": "amorphous high-κ oxides", "design": {"base": "Hf", "second": "Si", "second_percent": 5, "third": "Al", "third_percent": 26, "fourth": null, "fourth_percent": 0, "nitrogen": 30}, "nominal_atomic_percent": {"Al": 9.9, "Hf": 26.27, "N": 18.58, "O": 43.34, "Si": 1.9}, "method": "The learned potential PET-MAD-S 1.6 cooled 6 melts of about 98 atoms (starting temperature 4300 to 4500 K) at 95 to 300 K/ps, with its pressure corrected to DFT's, to 45% of their starting temperature, and then to 300 K in a few ps. r²SCAN+rVV10 then relaxed each glass's atoms and volume at 0 K. Springs kept the hot anions from pairing. So fast a quench leaves more disorder than a real glass has, and the composition may really crystallise or unmix. VASP then calculated the cells in r²SCAN+rVV10 at one k-point, without spin. A cell counts as relaxed if no force is over 0.15 eV/Å. A learned potential proposes how the ions follow a strain or a field, and directions in which it slides are pinned. That can leave one cell's modulus a fifth too high. The moduli are Voigt's averages, an upper bound. Neighbours are counted within 1.32 times the cation's usual distance to its three nearest anions, and their means are over the cations. The mean bond length averages each kind of bond's median. The formation energy is from the elements' crystals and molecules, whose runs had their own cutoff and k-meshes, with no correction. The electrons' responses are plain r²SCAN's. The spectrum is of independent electrons on a finer mesh, with the empty bands raised by HSE06's shift. Tauc's line is fitted where α is 30,000 to 200,000 per cm, and no gap is given where it ends well below the cells' lowest transitions. The index is at 633 nm, from ε∞ in a finite field, with that spectrum's dispersion.", "check_against_measurements": {"summary": "Against measurements on dense films and bulk glasses of oxides and oxynitrides, this method's mean error, and its root-mean-square error in a change, were: density 1% low and 5% (45 cases); Young's modulus 18% low and 21% (29 cases); index 1% high and 3% (34 cases); dielectric constant κ 3% low and 37% (76 cases); Tauc gap 13% low and 23% (31 cases, and 1 with no value). Over amorphous materials of all sorts, they were 1% high and 2% for 50 bond lengths, and 1% high and 13% for 53 coordination numbers. No formation energy or thermal conductivity was compared.", "properties": {"density": {"bar": "met", "least_change_taken_as_resolved": "12%"}, "Young's modulus": {"bar": "missed, with an error in a change of 21% (23% among films), against a bar of 11% and 64% for predicting no change", "least_change_taken_as_resolved": "26%"}, "refractive index": {"bar": "missed, with an error in a change of 4.1% among films, against a bar of 3.5% and 19% for predicting no change", "least_change_taken_as_resolved": "7%"}, "dielectric constant κ": {"bar": "missed, with an error in a change of 37% (45% among films), against a bar of 15% and 90% for predicting no change", "least_change_taken_as_resolved": "57%"}, "Tauc gap": {"bar": "missed, with an error in a change of 23%, against a bar of 9% and 39% for predicting no change", "least_change_taken_as_resolved": "26%"}, "mean bond length": {"bar": "missed, with an error in a change of 2.7% among films, against a bar of 2% and 22% for predicting no change", "least_change_taken_as_resolved": "4%"}, "mean coordination number": {"bar": "missed, with an error in a change of 13% (15% among films), against a bar of 10% and 69% for predicting no change", "least_change_taken_as_resolved": "17%"}}}, "density_g_per_cm3": {"mean": 8.136, "standard_error": 0.054, "cells": 6}, "youngs_modulus_gpa": {"mean": 153.173, "standard_error": 4.95, "cells": 6}, "refractive_index": {"mean": 2.177, "standard_error": 0.008, "cells": 4}, "static_dielectric_constant": {"mean": 17.531, "standard_error": 0.554, "cells": 4}, "tauc_gap_ev": {"mean": 4.078, "standard_error": 0.033, "cells": 4}, "mean_coordination": {"mean": 5.554, "standard_error": 0.008, "cells": 6}, "mean_bond_length_angstrom": {"mean": 2.052, "standard_error": 0.002, "cells": 6}, "formation_energy_ev_per_atom": {"mean": -2.934, "standard_error": 0.003, "cells": 6}, "reuss_lower_bound_on_youngs_modulus_gpa": 111.974, "neighbours": {"Al": {"N": {"number": 1.203, "median_distance_angstrom": 1.88}, "O": {"number": 3.136, "median_distance_angstrom": 1.795}}, "Hf": {"N": {"number": 2.11, "median_distance_angstrom": 2.137}, "O": {"number": 4.019, "median_distance_angstrom": 2.13}}, "N": {"Al": {"number": 0.651, "median_distance_angstrom": 1.88}, "Hf": {"number": 2.982, "median_distance_angstrom": 2.137}, "Si": {"number": 0.22, "median_distance_angstrom": 1.712}}, "O": {"Al": {"number": 0.725, "median_distance_angstrom": 1.795}, "Hf": {"number": 2.427, "median_distance_angstrom": 2.13}, "Si": {"number": 0.078, "median_distance_angstrom": 1.644}}, "Si": {"N": {"number": 2.182, "median_distance_angstrom": 1.712}, "O": {"number": 1.818, "median_distance_angstrom": 1.644}}}, "spectrum": {"note": "Near and below the gap it includes the defect states that so fast a quench leaves.", "photon_energy_ev": [3.1, 3.6, 4.1, 4.6, 5.1, 5.6, 6.1, 6.6, 7.1], "epsilon_2": [0.0, 0.0, 0.039, 0.425, 1.393, 2.417, 3.363, 4.125, 4.569]}, "notes_on_the_results": {"remarks": ["1 of the 6 melts showed Bragg peaks at first, and ended amorphous only when cooled again, faster.", "HSE06's highest filled and lowest empty levels at Γ, which may be a defect's, lie 4.26, 4.34, 3.84, 3.67 eV apart in the cells. It puts the six levels on each side of the gap 0.88 eV further apart, on average, than r²SCAN does.", "Tauc's line is fitted to the cells' mean r²SCAN spectrum of independent electrons, raised by that much, where α is 30,000 to 200,000 cm⁻¹. α first reaches 10,000 cm⁻¹ at 4.30 eV and 100,000 cm⁻¹ at 4.95 eV.", "The cells' own indices are 2.165, 2.194, 2.161, 2.187, and those cells' mean density is 8.101 g/cm³."]}, "run_times": ["melt and quench on the learned potential PET-MAD-S 1.6 (with VASP's single points, to correct its pressure), 6 runs (97 to 100 atoms): 4,924 to 9,415 s each on 4 vCPUs (AMD EPYC, Intel Xeon).", "r²SCAN+rVV10 relaxation in VASP, 6 runs (97 to 100 atoms): 267 to 499 s each on 16 vCPUs (AMD EPYC, Intel Xeon).", "r²SCAN response to a field in VASP, 4 runs (97 to 100 atoms): 1,300 to 1,795 s each on 16 vCPUs (AMD EPYC).", "r²SCAN+rVV10 force constants in VASP, 4 runs (97 to 100 atoms): 434 to 834 s each on 16 vCPUs (AMD EPYC, Intel Xeon).", "r²SCAN+rVV10 elastic constants in VASP, 6 runs (97 to 100 atoms): 619 to 1,281 s each on 16 vCPUs (AMD EPYC, Intel Xeon).", "HSE06 levels in VASP, 4 runs (97 to 100 atoms): 192 to 241 s each on 16 vCPUs (AMD EPYC, Intel Xeon).", "r²SCAN optical spectrum in VASP, 4 runs (97 to 100 atoms): 387 to 622 s each on 16 vCPUs (AMD EPYC, Intel Xeon)."]}